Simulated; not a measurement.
{"formula": "BaHfF6", "space_group": "Cmme", "property": "shifts of the vibrations at Γ with pressure", "method": {"name": "harmonic modes at Γ, from force constants by perturbation theory in r²SCAN, in cells with 2% less and more volume, with the shape and atoms relaxed", "program": "The DFT code, with our own scripts for the modes and their slopes", "known_error": "In our tests on 14 insulators without moments, half of 62 measured slopes, all under 10 cm⁻¹ per GPa, were met within 0.4, and nine in ten within 1.1."}, "notes": ["A Grüneisen parameter is −d ln ν/d ln V, and a slope is that times the frequency over the bulk modulus, both at zero pressure and 0 K.", "A line whose frequency is imaginary or zero is given no shift.", "In our tests, two codes' Grüneisen parameters differed by up to 0.15 for lines above 170 cm⁻¹, and mostly by up to 0.4 for those from 90 to 150, and none under 90 was compared. For a line near 90 cm⁻¹ that pressure softens fast, they were −5.9 and −4.4.", "Polar modes are taken at their transverse frequencies.", "A negative frequency is an imaginary one.", "The values leave out spin–orbit coupling.", "The remaining notes are on the crystal's structure and ground state.", "The gap of a halide in r²SCAN is typically 25 to 35% too narrow, by our tests.", "With spin–orbit coupling a gap in r²SCAN is usually too narrow, so it needn't be nearer the real one than the gap without."], "caution": "Some of these results are doubtful; see the notes after them.", "structure": {"cell": {"a": 7.578, "b": 11.487, "c": 5.459}, "sites": [["Ba", "4g", 0, 0.25, 0.4375], ["Hf", "4a", 0.25, 0, 0], ["F", "8m", 0, 0.0656, 0.1571], ["F", "16o", 0.1922, 0.1259, 0.7525]], "relaxed_in": "r²SCAN", "starting_structure": "a calculated one from the Materials Project"}, "values": {"highest_mode_slope_cm-1_per_GPa": 5.0, "highest_mode_gruneisen_parameter": 0.57, "least_gruneisen_parameter_of_modes_from_50_cm-1": null, "modes": [{"frequency_cm-1": -8, "symmetry": "B3g", "allowed_in": "Raman", "gruneisen_parameter": null, "slope_cm-1_per_GPa": null, "kinetic_energy_and_motion": "F 95%"}, {"frequency_cm-1": 63, "symmetry": "B1g", "allowed_in": "Raman", "gruneisen_parameter": -15.1, "slope_cm-1_per_GPa": -15.1, "kinetic_energy_and_motion": "F 92%"}, {"frequency_cm-1": 82, "symmetry": "B3u", "allowed_in": "infrared", "gruneisen_parameter": 1.8, "slope_cm-1_per_GPa": 2.3, "kinetic_energy_and_motion": "Ba 64%, Hf 24%"}, {"frequency_cm-1": 91, "symmetry": "Ag", "allowed_in": "Raman", "gruneisen_parameter": 0.7, "slope_cm-1_per_GPa": 1.0, "kinetic_energy_and_motion": "Ba 95%"}, {"frequency_cm-1": 94, "symmetry": "B3g", "allowed_in": "Raman", "gruneisen_parameter": 3.5, "slope_cm-1_per_GPa": 5.2, "kinetic_energy_and_motion": "Ba 86%"}, {"frequency_cm-1": 100, "symmetry": "B2g", "allowed_in": "Raman", "gruneisen_parameter": 1.5, "slope_cm-1_per_GPa": 2.3, "kinetic_energy_and_motion": "Ba 51%, Hf 42%"}, {"frequency_cm-1": 102, "symmetry": "B1u", "allowed_in": "infrared", "gruneisen_parameter": -0.1, "slope_cm-1_per_GPa": -0.1, "kinetic_energy_and_motion": "F 48%, Ba 43%"}, {"frequency_cm-1": 117, "symmetry": "B3u", "allowed_in": "infrared", "gruneisen_parameter": -0.9, "slope_cm-1_per_GPa": -1.7, "kinetic_energy_and_motion": "F 90%"}, {"frequency_cm-1": 120, "symmetry": "B2u", "allowed_in": "infrared", "gruneisen_parameter": 4.0, "slope_cm-1_per_GPa": 7.5, "kinetic_energy_and_motion": "F 48%, Ba 45%"}, {"frequency_cm-1": 122, "symmetry": "B1g", "allowed_in": "Raman", "gruneisen_parameter": -0.5, "slope_cm-1_per_GPa": -0.9, "kinetic_energy_and_motion": "Hf 75%, F 25%"}, {"frequency_cm-1": 128, "symmetry": "Ag", "allowed_in": "Raman", "gruneisen_parameter": null, "slope_cm-1_per_GPa": null, "kinetic_energy_and_motion": "F 95%"}, {"frequency_cm-1": 145, "symmetry": "B1u", "allowed_in": "infrared", "gruneisen_parameter": -1.5, "slope_cm-1_per_GPa": -3.4, "kinetic_energy_and_motion": "F 88%"}, {"frequency_cm-1": 146, "symmetry": "B2g", "allowed_in": "Raman", "gruneisen_parameter": 2.5, "slope_cm-1_per_GPa": 5.8, "kinetic_energy_and_motion": "F 40%, Ba 33%, Hf 27%"}, {"frequency_cm-1": 152, "symmetry": "B2u", "allowed_in": "infrared", "gruneisen_parameter": 2.5, "slope_cm-1_per_GPa": 6.1, "kinetic_energy_and_motion": "F 90%"}, {"frequency_cm-1": 162, "symmetry": "B3u", "allowed_in": "infrared", "gruneisen_parameter": 3.1, "slope_cm-1_per_GPa": 8.0, "kinetic_energy_and_motion": "F 74%, Hf 24%"}, {"frequency_cm-1": 168, "symmetry": "B2g", "allowed_in": "Raman", "gruneisen_parameter": 2.3, "slope_cm-1_per_GPa": 6.2, "kinetic_energy_and_motion": "F 84%"}, {"frequency_cm-1": 181, "symmetry": "B1g", "allowed_in": "Raman", "gruneisen_parameter": 2.78, "slope_cm-1_per_GPa": 7.9, "kinetic_energy_and_motion": "F 98%"}, {"frequency_cm-1": 182, "symmetry": "B3g", "allowed_in": "Raman", "gruneisen_parameter": 1.22, "slope_cm-1_per_GPa": 3.5, "kinetic_energy_and_motion": "Hf 63%, F 32%"}, {"frequency_cm-1": 201, "symmetry": "B1u", "allowed_in": "infrared", "gruneisen_parameter": 0.57, "slope_cm-1_per_GPa": 1.8, "kinetic_energy_and_motion": "F 67%, Hf 21%"}, {"frequency_cm-1": 203, "symmetry": "B3g", "allowed_in": "Raman", "gruneisen_parameter": 1.8, "slope_cm-1_per_GPa": 5.8, "kinetic_energy_and_motion": "F 92%"}, {"frequency_cm-1": 206, "symmetry": "Au", "allowed_in": "neither Raman nor infrared", "gruneisen_parameter": 0.11, "slope_cm-1_per_GPa": 0.4, "kinetic_energy_and_motion": "F 100%"}, {"frequency_cm-1": 210, "symmetry": "B2g", "allowed_in": "Raman", "gruneisen_parameter": 1.85, "slope_cm-1_per_GPa": 6.1, "kinetic_energy_and_motion": "F 84%"}, {"frequency_cm-1": 212, "symmetry": "B2u", "allowed_in": "infrared", "gruneisen_parameter": 1.95, "slope_cm-1_per_GPa": 6.5, "kinetic_energy_and_motion": "F 61%, Hf 26%"}, {"frequency_cm-1": 226, "symmetry": "Au", "allowed_in": "neither Raman nor infrared", "gruneisen_parameter": 0.83, "slope_cm-1_per_GPa": 3.0, "kinetic_energy_and_motion": "F 100%"}, {"frequency_cm-1": 248, "symmetry": "Ag", "allowed_in": "Raman", "gruneisen_parameter": 1.01, "slope_cm-1_per_GPa": 3.9, "kinetic_energy_and_motion": "F 100%"}, {"frequency_cm-1": 282, "symmetry": "B3g", "allowed_in": "Raman", "gruneisen_parameter": 0.9, "slope_cm-1_per_GPa": 4.0, "kinetic_energy_and_motion": "F 80%, Hf 19%"}, {"frequency_cm-1": 284, "symmetry": "Ag", "allowed_in": "Raman", "gruneisen_parameter": 1.01, "slope_cm-1_per_GPa": 4.5, "kinetic_energy_and_motion": "F 100%"}, {"frequency_cm-1": 284, "symmetry": "B1u", "allowed_in": "infrared", "gruneisen_parameter": 0.24, "slope_cm-1_per_GPa": 1.1, "kinetic_energy_and_motion": "F 85%"}, {"frequency_cm-1": 299, "symmetry": "B2u", "allowed_in": "infrared", "gruneisen_parameter": 1.18, "slope_cm-1_per_GPa": 5.6, "kinetic_energy_and_motion": "F 94%"}, {"frequency_cm-1": 327, "symmetry": "B2u", "allowed_in": "infrared", "gruneisen_parameter": 0.87, "slope_cm-1_per_GPa": 4.5, "kinetic_energy_and_motion": "F 92%"}, {"frequency_cm-1": 352, "symmetry": "Au", "allowed_in": "neither Raman nor infrared", "gruneisen_parameter": 1.54, "slope_cm-1_per_GPa": 8.6, "kinetic_energy_and_motion": "F 100%; stretches Hf–F"}, {"frequency_cm-1": 359, "symmetry": "B1g", "allowed_in": "Raman", "gruneisen_parameter": 0.41, "slope_cm-1_per_GPa": 2.3, "kinetic_energy_and_motion": "F 92%; stretches Hf–F"}, {"frequency_cm-1": 359, "symmetry": "B1u", "allowed_in": "infrared", "gruneisen_parameter": 1.63, "slope_cm-1_per_GPa": 9.2, "kinetic_energy_and_motion": "F 95%"}, {"frequency_cm-1": 386, "symmetry": "B2g", "allowed_in": "Raman", "gruneisen_parameter": 1.17, "slope_cm-1_per_GPa": 7.1, "kinetic_energy_and_motion": "F 97%; stretches Hf–F"}, {"frequency_cm-1": 386, "symmetry": "B3u", "allowed_in": "infrared", "gruneisen_parameter": 1.03, "slope_cm-1_per_GPa": 6.3, "kinetic_energy_and_motion": "F 98%; stretches Hf–F"}, {"frequency_cm-1": 425, "symmetry": "B1g", "allowed_in": "Raman", "gruneisen_parameter": 0.68, "slope_cm-1_per_GPa": 4.5, "kinetic_energy_and_motion": "F 93%; stretches Hf–F"}, {"frequency_cm-1": 442, "symmetry": "B3g", "allowed_in": "Raman", "gruneisen_parameter": 0.55, "slope_cm-1_per_GPa": 3.8, "kinetic_energy_and_motion": "F 97%; stretches Hf–F"}, {"frequency_cm-1": 444, "symmetry": "B2u", "allowed_in": "infrared", "gruneisen_parameter": 1.02, "slope_cm-1_per_GPa": 7.2, "kinetic_energy_and_motion": "F 87%; stretches Hf–F"}, {"frequency_cm-1": 454, "symmetry": "B1u", "allowed_in": "infrared", "gruneisen_parameter": 0.51, "slope_cm-1_per_GPa": 3.6, "kinetic_energy_and_motion": "F 91%; stretches Hf–F"}, {"frequency_cm-1": 462, "symmetry": "B2g", "allowed_in": "Raman", "gruneisen_parameter": 0.93, "slope_cm-1_per_GPa": 6.8, "kinetic_energy_and_motion": "F 89%; stretches Hf–F"}, {"frequency_cm-1": 465, "symmetry": "B3u", "allowed_in": "infrared", "gruneisen_parameter": 0.62, "slope_cm-1_per_GPa": 4.5, "kinetic_energy_and_motion": "F 99%; stretches Hf–F"}, {"frequency_cm-1": 497, "symmetry": "B3g", "allowed_in": "Raman", "gruneisen_parameter": 0.71, "slope_cm-1_per_GPa": 5.6, "kinetic_energy_and_motion": "F 99%; stretches Hf–F"}, {"frequency_cm-1": 500, "symmetry": "Ag", "allowed_in": "Raman", "gruneisen_parameter": 0.69, "slope_cm-1_per_GPa": 5.4, "kinetic_energy_and_motion": "F 100%; stretches Hf–F"}, {"frequency_cm-1": 563, "symmetry": "Au", "allowed_in": "neither Raman nor infrared", "gruneisen_parameter": 0.61, "slope_cm-1_per_GPa": 5.4, "kinetic_energy_and_motion": "F 100%; stretches Hf–F"}, {"frequency_cm-1": 565, "symmetry": "Ag", "allowed_in": "Raman", "gruneisen_parameter": 0.57, "slope_cm-1_per_GPa": 5.0, "kinetic_energy_and_motion": "F 100%; stretches Hf–F"}], "bulk_modulus_GPa": 63, "percent_change_of_axes_for_1_percent_of_volume": {"a": 0.32, "b": -0.25, "c": 0.93}}, "ground_state": {"method": "r²SCAN", "program": "dft", "energy_above_hull_meV_per_atom": 9, "magnetic_order": "none"}, "notes_on_the_results": {"notes": ["The line at 128 cm⁻¹ moves too unevenly on the two sides to have a single slope. Squeezing and stretching give Grüneisen parameters of 3.34 and 1.14. Any other figure for such a line is the mean of the two sides', and counts as no value.", "The lowest frequency is too near zero to tell whether the crystal would distort, since for such a vibration a real one under 29 cm⁻¹ can't be told from an imaginary one.", "Its harmonic spectrum, by frozen waves, leaves it unsettled whether any mode is imaginary. The lowest came out at 8i cm⁻¹ at Γ.", "The remaining notes are on the crystal's structure and ground state.", "The crystal lies 9 meV per atom above another structure of this formula, one built by analogy with a form of BaZrF₆, in space group P2_1/c."]}, "run_times": {"this_property": ["r²SCAN relaxation in a fixed cell, 8 runs (16 atoms, 192 k-points): from 10 s (1 step) to 23 s (5 steps) on 16 vCPUs (AMD EPYC), summing to 2.1 min.", "r²SCAN DFPT Γ-point phonons with their ground state, 3 runs (16 atoms, 48 k-points): 35 to 40 s each on 16 vCPUs (Intel Xeon), summing to 1.9 min.", "Together these used 63 vCPU-minutes."]}}